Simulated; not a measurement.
{"formula": "Rb3Cd2Cl7", "space_group": "I4/mmm", "property": "large polarons", "method": {"name": "r²SCAN+rVV10, by Fröhlich's model and Feynman's solution of it, from the band masses, the Born charges and the vibrations at Γ, with the response to a field in r²SCAN", "program": "dft", "known_error": "In our tests on six simple semiconductors and halides, the electrons' coupling lay within 20% of the value that follows from measurements in five (listed by Devreese, arXiv:cond-mat/0004497) and was half of it in CuCl (whose measured phonon we took from memory), and holes, edges of d or f bands and compounds of Pb, Bi or Po weren't tested."}, "notes": ["Masses are in electron masses, at the polar phonons' energy from each band edge, and α is the Fröhlich coupling. The model leaves out short-range forces, which can trap a carrier whatever its α.", "Here k is in the reciprocal vectors of the cell that is given.", "The remaining notes are on the crystal's structure and ground state.", "The gap of a halide in r²SCAN+rVV10 is typically 25 to 35% too narrow, by our tests."], "caution": "Some of these results are doubtful; see the notes after them.", "values": {"electron_frohlich_coupling": 4.52, "electron_polaron_binding_meV": 95, "electron_polaron_mass_m_e": 1.7, "hole_frohlich_coupling": null, "hole_polaron_binding_meV": null, "hole_polaron_mass_m_e": null, "mean_longitudinal_polar_phonon_meV": 20}, "structure": {"cell": {"a": 5.178, "c": 26.273}, "sites": [["Rb", "2a", 0, 0, 0], ["Rb", "4e", 0, 0, 0.18], ["Cd", "4e", 0, 0, 0.3999], ["Cl", "2b", 0, 0, 0.5], ["Cl", "4e", 0, 0, 0.3024], ["Cl", "8g", 0, 0.5, 0.095]], "relaxed_in": "r²SCAN+rVV10", "starting_structure": "a calculated one from the Materials Cloud three-dimensional crystals database, as copied in the data set Massive Atomic Diversity"}, "ground_state": {"method": "r²SCAN+rVV10", "program": "dft", "energy_above_hull_meV_per_atom": 15, "magnetic_order": "none"}, "notes_on_the_results": {"notes": ["ε∞ is 2.82 and ε₀ is 9.49, and 1/ε∞ − 1/ε₀, as a mean over directions, is 0.246. The longitudinal polar modes that screen most lie between 11 and 36 meV. One mean stands for them only roughly.", "Electrons, at Γ: the conductivity mass is 0.44, and α uses ⟨√m⟩² = 0.47. Summed over the polar modes, α is 4.52, and with a mean phonon of 20 meV the length √(ħ/2mω) is 20.2 Å. The polaron is bound by 95.4 meV, and its mass is 1.7. With the band's anisotropy, the coupling is taken to add to the polaron's mass as α = 5.00 would in a round band. By direction and band, the masses run from about 0.34 to 1.1 or more, so one mass stands for them only roughly.", "Holes, at the zone-boundary point k = (0.5, 0, 0.5): the conductivity mass is 1.8, and α uses ⟨√m⟩² = 5.0. Summed over the polar modes, α is 14.56, and with a mean phonon of 20 meV the length √(ħ/2mω) is 6.2 Å. The polaron is bound by 503 meV, and its mass is 20000. With the band's anisotropy, the coupling is taken to add to the polaron's mass as α = 27.57 would in a round band. By direction and band, the masses run from about 0.62 to 59 or more, so one mass stands for them only roughly. The polaron's binding and mass are unsure, since so strongly coupled a carrier may well trap itself and hop, which a large polaron's model doesn't describe. None of these numbers for the holes counts as a value, since in r²SCAN+rVV10 another valley at a point near k = (0.5, 0.5, 0.39), or a flat stretch of the band, lies within 0.05 eV of their edge, and the model leaves that out."]}, "run_times": {"this_property": ["r²SCAN+rVV10 finite-difference Γ-point phonons with their ground state (12 atoms, 25 k-points): 30 s on 16 vCPUs (AMD EPYC).", "r²SCAN DFPT permittivity and Born charges with their ground state (12 atoms, 25 k-points, further k-points of its own for the field's response): 47 s on 4 vCPUs (AMD EPYC).", "r²SCAN+rVV10 single point with band energies, 2 runs (12 atoms, 25 k-points): 8 s (bands at 49 k-points) and 14 s (bands at 105 k-points) on 16 vCPUs (AMD EPYC).", "r²SCAN+rVV10 single point with band energies, 2 runs (12 atoms, 25 k-points): 9 s (bands at 8 k-points) and 9 s (bands at 14 k-points) on 4 vCPUs (AMD EPYC).", "Together these used 18 vCPU-minutes."]}}